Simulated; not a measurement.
{"formula": "Ca2NiTeO6", "space_group": "P2_1/c", "property": "effective masses", "method": {"name": "r²SCAN+U without spin–orbit coupling or phonons, as the bare bands' conductivity masses, averaged over each edge's carriers at 300 K", "program": "The DFT code and BoltzTraP2 26.3.1", "known_error": "We have no test on magnets, whose masses depend strongly on the functional and the U."}, "notes": ["A carrier's mass is the harmonic mean over directions.", "The distance to the next band is the least at one k-point, among the states within 0.1 eV of the edge.", "The masses are averaged over magnetic domains.", "The moments are held in their order, which a real crystal may have lost at 300 K. Another order, even of nearly the same energy, can halve or double a heavy mass.", "These masses can depend strongly on the U, and with the same U two codes differed by a quarter in one of our tests. Real carriers in such a crystal may hop as small polarons, which are left out.", "The remaining notes are on the crystal's structure and ground state.", "In our tests on oxides of divalent Mn or Ni, the gap in r²SCAN with a U was mostly too narrow, by up to 1.8 eV.", "r²SCAN+U can choose the wrong magnetic order, or give one to a crystal that really has none."], "structure": {"cell": {"a": 5.419, "b": 5.567, "c": 9.386, "beta": 124.83}, "sites": [["Ca", "4e", 0.2349, 0.0532, 0.7483], ["Ni", "2a", 0, 0, 0], ["Te", "2d", 0.5, 0, 0.5], ["O", "4e", 0.1667, 0.1936, 0.4546], ["O", "4e", 0.2595, 0.7154, 0.4491], ["O", "4e", 0.353, 0.0306, 0.2595]], "relaxed_in": "r²SCAN+U (U = 2.4 eV on Ni)", "starting_structure": "a calculated one from the Alexandria database"}, "values": {"electron_mass_mₑ": 0.57, "electron_masses_by_direction_mₑ": {"along b": 0.5, "at 2° from c": 0.6, "at 2° from the normal to the bc plane": 0.61}, "electron_density_of_states_mass_mₑ": 0.55, "effective_density_of_conduction_states_at_300_K_per_cm3": 1e+19, "distance_to_the_next_conduction_band_of_its_spin_eV": 0.1, "hole_mass_mₑ": 2.6, "hole_masses_by_direction_mₑ": {"at 5° from the normal to the ab plane": 1.7, "along b": 3.4, "at 5° from a": 3.9}, "hole_density_of_states_mass_mₑ": 3.7, "effective_density_of_valence_states_at_300_K_per_cm3": 1.8e+20, "distance_to_the_next_valence_band_of_its_spin_eV": 0.0}, "ground_state": {"method": "r²SCAN+U", "program": "dft", "energy_above_hull_meV_per_atom": 0, "magnetic_order": "antiferromagnetic"}, "notes_on_the_results": {"notes": ["The magnetic cell is twice as large as the crystal's primitive cell. That folds the bands, so the next band can be the same one, brought from another wavevector."]}, "run_times": {"this_property": ["r²SCAN+U single point with band energies, 7 runs (40 atoms, 96 k-points, spin-polarised): from 2.0 min (bands at 68 k-points) to 3.3 min (bands at 160 k-points) on 16 vCPUs (AMD EPYC), summing to 21 min.", "BoltzTraP2, band interpolation and Boltzmann transport (40 atoms, 26 bands, 589 irreducible k-points): 15 s on 4 vCPUs (AMD EPYC).", "Together these used 5.6 vCPU-hours."]}}